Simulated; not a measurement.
{"formula": "EuCdGeSe4", "space_group": "Ama2", "property": "relaxed structure and ground state", "method": {"name": "BEEF-vdW", "program": "VASP 6.6.1", "in_general": "The crystal is relaxed with density functional theory in VASP, a plane-wave PAW code, using BEEF-vdW, a nonlocal van der Waals functional that was trained on molecules, solids and surfaces, with spin. DFT starts from a learned potential's guess (PET-MAD or PET-OMat) where that lies near the starting structure, and from the starting structure too where the guess goes far. A few collinear magnetic orders are tried wherever a moment survives, and the relaxation keeps the starting symmetry unless such an order lowers it. All this is at 0 K, for perfectly ordered crystals, without zero-point energy, spin–orbit coupling or a Hubbard U. VASP gives the energies, forces and stresses, and our own optimiser moves the atoms and the cell, with the stress corrected for the finite cutoff."}, "notes": ["Eu's 4f electrons are in the valence. Functionals often place such levels poorly, and we haven't tested BEEF-vdW on them."], "caution": "Some of these results are doubtful; see the notes after them.", "values": {"volume_Å3_per_atom": 29.0, "density_g_per_cm3": 5.34, "formation_energy_eV_per_atom": -0.89, "band_gap_eV": 0.21, "least_direct_gap_eV": 0.22, "magnetic_order": "antiferromagnetic", "net_spin_moment_μB_per_formula_unit": 0.0, "largest_atomic_spin_moment_μB": 6.88}, "structure": {"cell": {"a": 10.952, "b": 10.866, "c": 6.823}, "sites": [["Eu", "4a", 0, 0, 0], ["Cd", "4b", 0.25, 0.1632, 0.4386], ["Ge", "4b", 0.25, 0.2811, 0.9901], ["Se", "4b", 0.25, 0.0883, 0.8074], ["Se", "4b", 0.25, 0.4364, 0.743], ["Se", "8c", 0.074, 0.2682, 0.2039]], "relaxed_in": "BEEF-vdW", "starting_structure": "a measured one from the Crystallography Open Database", "before_relaxation": {"space_group": "Ama2", "cell": {"a": 10.752, "b": 10.627, "c": 6.674}, "sites": [["Eu", "4a", 0, 0, 0], ["Cd", "4b", 0.25, 0.1682, 0.4393], ["Ge", "4b", 0.25, 0.2798, 0.9868], ["Se", "4b", 0.25, 0.0885, 0.8016], ["Se", "4b", 0.25, 0.4365, 0.7431], ["Se", "8c", 0.0749, 0.2696, 0.2008]]}}, "measured": ["The calculation began from the structure of COD 7701945 (Xing et al., Dalton Transactions, 2019, doi:10.1039/C9DT03755A)."], "notes_on_the_results": {"notes": ["Relaxed EuCdGeSe₄: space group Ama2, 14 atoms in the primitive cell, 29.00 Å³ per atom, 5.34 g/cm³", "Neighbours: Eu has 8 Se (2 at 3.19, 2 at 3.27 and 4 at 3.33 Å). Cd has 4 Se (1 at 2.64, 2 at 2.75 and 1 at 2.80 Å) [CdSe₄, with angles of 89, 95, 101 and 133°]. Ge has 4 Se (1 at 2.39, 2 at 2.42 and 1 at 2.44 Å) [GeSe₄ tetrahedron, angles 104 to 118°]. Se1 has 1 Ge at 2.44 Å, 1 Cd at 2.64 Å (Ge–Se–Cd 103°) and 2 Eu at 3.19 Å. Se2 has 1 Ge at 2.39 Å, 1 Cd at 2.80 Å (Ge–Se–Cd 107°) and 2 Eu at 3.27 Å. Se3 has 1 Ge at 2.42 Å, 1 Cd at 2.75 Å (Ge–Se–Cd 79°) and 2 Eu at 3.33 Å. The shortest Cd–Ge distance is 3.32 Å.", "Formation energy: −0.890 eV per atom, from distorted bcc Eu (space group Cmme, antiferromagnetic in BEEF-vdW), hcp Cd (space group P6_3/mmc), Ge (space group Fd-3m) and trigonal Se (space group P3_121).", "Magnetism: antiferromagnetic, with no net moment. Spins are opposed in all of the Eu–Eu pairs at 5.48 Å and in none at 6.42 Å. The spins form alternating (100) layers, 5.5 Å apart. The pairs that Se bridges at over 140° are Eu–Se–Eu at 6.42 Å (149°), all parallel. The moments within atomic spheres, whose radii are about 0.4 of each atom's shortest bond and so grow with it, are Eu ±6.88 μB.", "This is the lowest state found from nine collinear starts. On the structure relaxed from parallel spins, rougher runs with fewer k-points give the states these energies in meV per Eu, by the share of Eu–Eu pairs that are opposed: half at 5.48 Å and all at 6.42 Å, −2.3; all at 5.48 Å and half at 6.42 Å, −2.3; all at 5.48 Å and all at 6.42 Å, −2.2; none at 5.48 Å and all at 6.42 Å, −2.1; this order (all at 5.48 Å and none at 6.42 Å), −2.0; parallel, 0. With the full k-points, and relaxed only where that promised a gain, this state lies 1.5 meV per Eu below parallel spins. This order promised next to none, so its structure is the one to which the parallel start relaxed. The order that is lowest in the list has no final run to set against this one, so the pattern of the opposed spins is in doubt. The list leaves out further states, from −2.1 up.", "Band gap (BEEF-vdW): 0.21 eV, indirect, from the zone-boundary point k = (0.5, 0, 0) to the zone-boundary point k = (0, 1, 0). The least direct gap is 0.22 eV, at the zone-boundary point k = (0, 1, 0). Here k is in the reciprocal axes of the conventional cell."], "on_the_method": {"caveats": ["This order promised next to none, so its structure is the one to which the parallel start relaxed. The order that is lowest in the list has no final run to set against this one, so the pattern of the opposed spins is in doubt."]}}, "run_times": {"this_calculation": ["The learned potential PET-OMat, first guess at the structure, which DFT may not use (14 atoms): 11 s on 4 vCPUs (AMD EPYC).", "VASP, BEEF-vdW single point, 9 runs (14 atoms, spin-polarised): from 85 s (18 k-points, light settings) to 8.1 min (64 k-points) on 16 vCPUs (AMD EPYC), summing to 33 min.", "VASP, BEEF-vdW single point, 7 runs (28 atoms, 12 k-points, spin-polarised, light settings): 3.4 to 6.4 min each on 32 vCPUs, summing to 33 min.", "The learned potential PET-OMat, finite-difference Hessian to precondition DFT's relaxation (14 atoms): 15 s on 4 vCPUs (AMD EPYC).", "VASP, BEEF-vdW relaxation (14 atoms, 32 k-points, spin-polarised, 3 steps): 8.3 min on 16 vCPUs (Intel Xeon).", "VASP, BEEF-vdW single point with band energies (14 atoms, 48 k-points, bands at 115 k-points, spin-polarised): 23 min on 16 vCPUs (Intel Xeon).", "Together these used 35 vCPU-hours."]}}